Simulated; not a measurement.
{"formula": "Sc6Sn2C", "space_group": "Fm-3m", "property": "orbital make-up of the electronic states", "method": {"name": "r²SCAN, with Löwdin's projections of the states", "program": "our DFT code", "known_error": "In our tests on 61 crystals, our DFT code and VASP agreed within 0.05 eV on a centre and 1 point on a share nine times in ten, but another choice of orbitals often changes a share by 10 to 60% of itself, and typically moves a centre by 0.1 eV, or by 0.3 for an early metal's d and 0.7 for a metal's p."}, "notes": ["Our DFT code projects the states on free atoms' orbitals, made orthogonal by Löwdin's method, and our own script averages over energy, so counts and shares are approximate.", "A shell's centre is the mean energy of the middle 80% of its filled states, over all its element's atoms, and its marks are the means around their 10% and 90% points. Its count includes its share of the bonds, so a formally empty shell has one too.", "Energies are from the Fermi level, and states are counted down to −17 eV. A shell may have gaps between its marks, so its centre is a mean and needn't be a level. Weight in a distant band can pull a mark far out, and the centre too.", "Densities of states are of both spins, and are converged to about 5%, except beside narrow peaks and in dips. Those at the Fermi level are averaged over about 0.1 eV, so beside a steep edge they take in its tail.", "The rest of the states lies in shells that aren't named, such as most elements' outer s, or in no orbital, as between the atoms. Most metals' empty p shells aren't projected on, so their neighbours' counts and shares take in part of that weight.", "The d shell of Sc is wide enough to take in part of the neighbours' states, so its weight in the filled states and at the Fermi level can be too high.", "These states are calculated without spin–orbit coupling, which would split Sn 5p."], "caution": "The crystal's structure or ground state is in some doubt; see the notes after the results.", "structure": {"cell": {"a": 9.057}, "sites": [["Sc", "24e", 0.2469, 0, 0], ["Sn", "8c", 0.25, 0.25, 0.25], ["C", "4a", 0, 0, 0]], "relaxed_in": "r²SCAN", "starting_structure": "a calculated one from the Alexandria database"}, "values": {"filled_shells": {"Sc 3d": {"electrons_per_atom": 1.8, "centre_eV": -1.91, "lower_mark_eV": -5.3, "upper_mark_eV": -0.2}, "Sn 5s": {"electrons_per_atom": 1.4, "centre_eV": -8.09, "lower_mark_eV": -8.6, "upper_mark_eV": -6.4}, "Sn 5p": {"electrons_per_atom": 3.5, "centre_eV": -2.75, "lower_mark_eV": -4.3, "upper_mark_eV": -1.7}, "C 2p": {"electrons_per_atom": 3.5, "centre_eV": -3.21, "lower_mark_eV": -4.2, "upper_mark_eV": -2.1}}, "states_at_the_fermi_level_per_eV_per_atom": 0.89, "mean_states_per_eV_per_atom_in_ranges_from_the_fermi_level": {"−1.5 to 0 eV": 0.43, "−0.3 to 0 eV": 0.63, "0 to 0.3 eV": 1.04, "0 to 1.5 eV": 1.06}, "shares_at_the_fermi_level_percent": {"Sc 3d": 86, "Sn 5p": 2, "C 2p": 2, "the rest": 9}, "states_at_the_fermi_level_per_eV_per_atom_of_its_element": {"Sc 3d": 1.15, "Sn 5s": 0.004, "Sn 5p": 0.1, "C 2p": 0.14}}, "ground_state": {"method": "r²SCAN", "program": "our DFT code", "energy_above_hull_meV_per_atom": 39, "magnetic_order": "ferromagnetic"}, "notes_on_the_results": {"notes": ["Within 1.5 eV of the Fermi level the density of states, per eV and atom and averaged over about 0.1 eV, is highest (1.38) at +0.70 eV. Within 1.5 eV of the Fermi level it is lowest (0.21) at −1.15 eV.", "The remaining notes are on the crystal's structure and ground state.", "DFT often gives a metal weak moments that the real one lacks, so this one's may not be real."]}, "run_times": {"this_property": ["Our DFT code, r²SCAN single point with density of states (9 atoms, 7×7×7 k-mesh, 13×13×13 k-mesh for the density of states, spin-polarised): 17 s on 16 vCPUs (AMD EPYC)."]}}